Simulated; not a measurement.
{"formula": "In2GaF6", "space_group": "C2/m", "property": "orbital make-up of the electronic states", "method": {"name": "r²SCAN, with Löwdin's projections of the states", "program": "our DFT code", "known_error": "In our tests on 61 crystals, our DFT code and VASP agreed within 0.05 eV on a centre and 1 point on a share nine times in ten, but another choice of orbitals often changes a share by 10 to 60% of itself, and typically moves a centre by 0.1 eV, or by 0.3 for an early metal's d and 0.7 for a metal's p."}, "notes": ["Our DFT code projects the states on free atoms' orbitals, made orthogonal by Löwdin's method, and our own script averages over energy, so counts and shares are approximate.", "A shell's centre is the mean energy of the middle 80% of its filled states, over all its element's atoms, and its marks are the means around their 10% and 90% points. Its count includes its share of the bonds, so a formally empty shell has one too.", "What a shell has below the lowest energy that is counted, as in the 2s bands of N, O and F, is left out, so its count can be short.", "Energies are from the Fermi level, and states are counted down to −12 eV, or −17 for In 5s and Ga 4s. A shell may have gaps between its marks, so its centre is a mean and needn't be a level. Weight in a distant band can pull a mark far out, and the centre too.", "Densities of states are of both spins, and are converged to about 5%, except beside narrow peaks and in dips. Those at the Fermi level are averaged over about 0.1 eV, so beside a steep edge they take in its tail.", "The rest of the states lies in shells that aren't named, such as most elements' outer s, or in no orbital, as between the atoms.", "These states are calculated without spin–orbit coupling, which would split In 5p."], "caution": "The crystal's structure or ground state is in some doubt; see the notes after the results.", "structure": {"cell": {"a": 7.993, "b": 7.239, "c": 4.847, "beta": 112.47}, "sites": [["In", "4i", 0.3728, 0, 0.6585], ["Ga", "2a", 0, 0, 0], ["F", "4i", 0.1417, 0, 0.7678], ["F", "8j", 0.159, 0.1755, 0.2564]], "relaxed_in": "r²SCAN", "starting_structure": "a calculated one from the Alexandria database"}, "values": {"filled_shells": {"In 5s": {"electrons_per_atom": 1.1, "centre_eV": -4.38, "lower_mark_eV": -8.4, "upper_mark_eV": -0.8}, "In 5p": {"electrons_per_atom": 0.9, "centre_eV": -4.4, "lower_mark_eV": -7.4, "upper_mark_eV": -0.9}, "Ga 4s": {"electrons_per_atom": 0.4, "centre_eV": -9.18, "lower_mark_eV": -9.6, "upper_mark_eV": -7.4}, "Ga 4p": {"electrons_per_atom": 0.6, "centre_eV": -7.01, "lower_mark_eV": -8.0, "upper_mark_eV": -5.2}, "F 2p": {"electrons_per_atom": 5.5, "centre_eV": -5.71, "lower_mark_eV": -7.9, "upper_mark_eV": -4.5}}, "states_at_the_fermi_level_per_eV_per_atom": 0.055, "mean_states_per_eV_per_atom_in_ranges_from_the_fermi_level": {"−1.5 to 0 eV": 0.074, "−0.3 to 0 eV": 0.057, "0 to 0.3 eV": 0.054, "0 to 1.5 eV": 0.063}, "shares_at_the_fermi_level_percent": {"In 5s": 48, "In 5p": 33, "F 2p": 14, "Ga 4p": 1, "Ga 4s": 1, "the rest": 4}, "states_at_the_fermi_level_per_eV_per_atom_of_its_element": {"In 5s": 0.12, "In 5p": 0.081, "Ga 4s": 0.003, "Ga 4p": 0.005, "F 2p": 0.011}}, "ground_state": {"method": "r²SCAN", "program": "our DFT code", "energy_above_hull_meV_per_atom": 16, "magnetic_order": "none"}, "notes_on_the_results": {"notes": ["Within 1.5 eV of the Fermi level the density of states, per eV and atom and averaged over about 0.1 eV, is highest (0.13) at −1.25 eV. It stays above half of that from −1.43 to −0.58 eV. Unaveraged, it is under 0.002, as in a gap or a very light band, from about −1.90 to −1.50 eV.", "The remaining notes are on the crystal's structure and ground state.", "The crystal's relaxation moved far from the starting structure.", "In our runs, under 1% of the halogen-rich crystals that began from a measured structure were metals without moments. So the real crystal may distort, split its valences or take moments, and have a gap, though HSE06 seldom opened one in such a metal's own structure."]}, "run_times": {"this_property": ["Our DFT code, r²SCAN single point with density of states (9 atoms, 392 k-points, 2,535-point k-mesh for the density of states): 27 s on 16 vCPUs (AMD EPYC)."]}}